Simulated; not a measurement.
{"formula": "BaZn11Al", "space_group": "C2/m", "property": "orbital make-up of the electronic states", "method": {"name": "r²SCAN, with Löwdin's projections of the states", "program": "our DFT code", "known_error": "In our tests on 61 crystals, our DFT code and VASP agreed within 0.05 eV on a centre and 1 point on a share nine times in ten, but another choice of orbitals often changes a share by 10 to 60% of itself, and typically moves a centre by 0.1 eV, or by 0.3 for an early metal's d and 0.7 for a metal's p."}, "notes": ["Our DFT code projects the states on free atoms' orbitals, made orthogonal by Löwdin's method, and our own script averages over energy, so counts and shares are approximate.", "A shell's centre is the mean energy of the middle 80% of its filled states, over all its element's atoms, and its marks are the means around their 10% and 90% points. Its count includes its share of the bonds, so a formally empty shell has one too.", "In our tests against measurement (in arXiv:1505.05245 and arXiv:2007.11150), r²SCAN put the d states of Zn and Cd 1.6 to 3.2 eV too high.", "Energies are from the Fermi level, and states are counted down to −17 eV. A shell may have gaps between its marks, so its centre is a mean and needn't be a level. Weight in a distant band can pull a mark far out, and the centre too.", "Densities of states are of both spins, and are converged to about 5%, except beside narrow peaks and in dips. Those at the Fermi level are averaged over about 0.1 eV, so beside a steep edge they take in its tail.", "The empty d shell of Ba is projected on for the shares, and not for the counts.", "The d shell of Ba is wide enough to take in part of the neighbours' states, so its weight at the Fermi level can be too high.", "These states are calculated without spin–orbit coupling, which would split Ba 5p."], "caution": "Some of these results are doubtful; see the notes after them.", "values": {"filled_shells": {"Ba 5p": {"electrons_per_atom": 6.0, "centre_eV": -13.17, "lower_mark_eV": -13.2, "upper_mark_eV": -11.9}, "Zn 3d": {"electrons_per_atom": 10.0, "centre_eV": -7.7, "lower_mark_eV": -8.3, "upper_mark_eV": -7.2}, "Al 3p": {"electrons_per_atom": 3.5, "centre_eV": -3.73, "lower_mark_eV": -8.2, "upper_mark_eV": -0.8}}, "states_at_the_fermi_level_per_eV_per_atom": 0.21, "mean_states_per_eV_per_atom_in_ranges_from_the_fermi_level": {"−1.5 to 0 eV": 0.33, "−0.3 to 0 eV": 0.25, "0 to 0.3 eV": 0.21, "0 to 1.5 eV": 0.26}, "shares_at_the_fermi_level_percent": {"Ba 5d": 19, "Al 3p": 10, "Zn 3d": 2, "the rest": 69}, "states_at_the_fermi_level_per_eV_per_atom_of_its_element": {"Ba 5d": 0.52, "Zn 3d": 0.005, "Al 3p": 0.26}}, "structure": {"cell": {"a": 5.198, "b": 12.927, "c": 6.976, "beta": 111.87}, "sites": [["Ba", "2a", 0, 0, 0], ["Zn", "2c", 0, 0, 0.5], ["Zn", "4e", 0.25, 0.25, 0], ["Zn", "8j", 0.1209, 0.378, 0.2384], ["Zn", "8j", 0.1801, 0.1793, 0.3592], ["Al", "2d", 0, 0.5, 0.5]], "relaxed_in": "r²SCAN", "starting_structure": "a calculated one from the Alexandria database"}, "ground_state": {"method": "r²SCAN", "program": "our DFT code", "energy_above_hull_meV_per_atom": 103, "magnetic_order": "none"}, "notes_on_the_results": {"notes": ["Within 1.5 eV of the Fermi level the density of states, per eV and atom and averaged over about 0.1 eV, is highest (0.39) at −1.10 eV. Within 1.5 eV of the Fermi level it is lowest (0.20) at +0.05 eV.", "The rest of the states lies in shells that aren't named, such as most elements' outer s, or in no orbital, as between the atoms. At the Fermi level it is so large that the named shells are a poor description. Most metals' empty p shells aren't projected on, so their neighbours' counts and shares take in part of that weight."]}, "run_times": {"this_property": ["Our DFT code, r²SCAN single point with density of states, 2 runs (13 atoms, 384 k-points, 2,250-point k-mesh for the density of states): 50 s each on 16 vCPUs (AMD EPYC).", "Of these, the runs added for the analysis of the shells (methods run: r²SCAN) used 13 vCPU-minutes.", "Of these, the runs added for the analysis of the Fermi level (methods run: r²SCAN) used 13 vCPU-minutes.", "A calculation may also rest on runs that weren't added for it."]}}